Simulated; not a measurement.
{"formula": "Au2In3", "space_group": "P6_3/mmc", "property": "relaxed structure and formation energy", "method": {"name": "r²SCAN", "program": "our DFT code", "known_error": "On alloys and other crystals with few anions or none in our tests, it missed measured formation enthalpies by 0.05 eV per atom and volumes by 1.5% on average. Its competing phases and elements may have used one too. Put on one zero, their energies agreed within 0.13 meV per atom in nine of ten, but about one magnetic run in fifty ended in another state."}, "notes": ["A learned potential took the relaxation's first steps, and DFT finished it. No distortion of lower symmetry was looked for, except any that an order of spins or orbitals brings, so the crystal may be unstable against one.", "The values with spin–orbit coupling rest on a further run, with no atom moved. All the others leave it out. In our tests on six compounds, our DFT code and VASP differed by 0.01 eV per atom on average in the coupling's effect on the formation energy.", "The hull is built from a list of measured and predicted phases of these elements, in the same method. Most of those were relaxed by a learned potential and then loosely by DFT, which in a few left the potential's cell as it was.", "In our tests the cohesive energies of 22 transition metals missed by 0.4 eV per atom on average, and a compound carries its elements' errors in proportion.", "The states at the Fermi level are averaged over about 0.1 eV.", "A label such as In1 counts that element's sites, in the structure's order.", "The formation energy is relative to fcc Au and tetragonal In.", "Our list of phases has no other structure of this formula, so none was compared."], "values": {"formation_energy_eV_per_atom": -0.297, "energy_above_hull_meV_per_atom": 2, "cohesive_energy_eV_per_atom": 3.11, "band_gap_eV": 0.0, "states_at_fermi_level_per_eV_per_atom": 0.36, "unenhanced_sommerfeld_coefficient_mJ_per_K2_per_mol_of_atoms": 0.84, "density_g_per_cm3": 10.59, "volume_Å3_per_atom": 23.17, "magnetic_order": "none", "formation_energy_with_spin_orbit_eV_per_atom": -0.313, "band_gap_with_spin_orbit_eV": 0.0, "states_at_fermi_level_with_spin_orbit_per_eV_per_atom": 0.35, "dimensions_of_bonding": 3, "is_polar": false, "nearest_neighbours_Å": {"Au–In": 2.77}, "neighbours": {"Au": "7 In (3 at 2.77, 1 at 2.88 and 3 at 2.93 Å) and 1 Au at 2.81 Å", "In1": "6 Au at 2.93 Å and 6 In at 3.54 Å", "In2": "4 Au (3 at 2.77 and 1 at 2.88 Å) and 6 In (3 at 3.17 and 3 at 3.54 Å)"}, "lowest_mixture_of_other_formulas": [{"formula": "AuIn2", "space_group": "Fm-3m", "share_of_atoms": 0.6, "formation_energy_eV_per_atom": -0.312, "structure_is_from": "the Materials Project"}, {"formula": "AuIn", "space_group": "Cmcm", "share_of_atoms": 0.4, "formation_energy_eV_per_atom": -0.28, "structure_is_from": "our own calculations"}], "energy_above_that_mixture_meV_per_atom": 2}, "structure": {"cell": {"a": 4.462, "c": 13.434}, "sites": [["Au", "4f", "1/3", "2/3", 0.1454], ["In", "2b", 0, 0, 0.25], ["In", "4f", "1/3", "2/3", 0.5688]], "relaxed_in": "r²SCAN", "before_relaxation": {"source": "a calculated one from the Alexandria database", "space_group": "P6_3/mmc", "cell": {"a": 4.548, "c": 13.469}, "sites": [["Au", "4f", "1/3", "2/3", 0.1447], ["In", "2b", 0, 0, 0.25], ["In", "4f", "1/3", "2/3", 0.5706]]}}, "notes_on_the_results": {"notes": ["The relaxed crystal is itself among the listed phases, one from Alexandria.", "No lower state came from starting with parallel spins."]}, "run_times": {"relaxation_and_ground_state": ["The learned potential PET-MAD, first guess at the structure, which DFT may not use (10 atoms): 12 s on 4 vCPUs (AMD EPYC).", "Our DFT code, r²SCAN single point, 5 runs (10 atoms): from 6 s (192 k-points, light settings) to 13 s (192 k-points, spin-polarised, light settings) on 4 vCPUs (AMD EPYC), summing to 52 s.", "Our DFT code, r²SCAN relaxation, 2 runs (10 atoms, 5 steps): 8 s (243 k-points) and 12 s (484 k-points) on 16 vCPUs (AMD EPYC).", "Our DFT code, r²SCAN single point with band energies (10 atoms, 243 k-points, bands at 101 k-points): 9 s on 16 vCPUs (AMD EPYC).", "Our DFT code, r²SCAN single point with density of states (10 atoms, 147 k-points, 1,176-point k-mesh for the density of states): 17 s on 4 vCPUs (AMD EPYC).", "Our DFT code, r²SCAN+SOC single point with density of states (10 atoms, 147 k-points, 1,176-point k-mesh for the density of states): 25 s on 16 vCPUs (AMD EPYC).", "Together these used 20 vCPU-minutes."]}}